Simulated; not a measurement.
{"material": "YS", "structure_type": "space group Fm-3m", "space_group": "Fm-3m (225)", "method": "Plane-wave PAW DFT, on a perfect, fully ordered crystal. r²SCAN, PBEsol and RPBE each relaxed it at 0 K within its space group, and searched its primitive cell for a lower electronic or magnetic state. Each keeps its own lattice. The main method is r²SCAN, whose lattice and moments any further method takes, with no such search. Spin–orbit coupling is left out unless it's named. Each film or square line is a flawless single crystal at 295 K, with the bulk's bands, and with walls that are assumed to scatter every electron diffusely. Grain boundaries, liners, surface states and confinement are left out, so the narrowest widths only show that model's limit. It's solved in the relaxation-time approximation, in which each state takes the transport time of the nearest patch of the Fermi surface in the bulk's full Boltzmann solution for scattering by phonons. A mean is over 192 evenly spread orientations, as for long grains in series.", "lab_check": "This model passed its lab check on elemental metals' films. With diffuse faces the main method differed from 16 measured rises in resistivity of thin single-crystal films, of 6 elemental metals and nearly all from one laboratory, by 39% on average (12 too low), where our limit for passing is 50%, and gave about half of the one magnet's. It differed from 12 less certain values by a factor of 1.5 on average. An earlier study of this model missed a stricter limit on more films. Lines are unchecked. No compound has a firm check.", "conventional_cell_by_method": {"r²SCAN": {"a_A": 5.5261}, "PBEsol": {"a_A": 5.4598}, "RPBE": {"a_A": 5.5758}}, "primitive_cell_in_r²SCAN": {"vectors_A": [[0.0, 2.7631, 2.7631], [2.7631, 0.0, 2.7631], [2.7631, 2.7631, 0.0]], "fractional_sites": [["Y", 0.0, 0.0, 0.0], ["S", 0.5, 0.5, 0.5]]}, "largest_difference_from_a_fuller_solution_on_the_Cartesian_axes_at_5_to_20_nm_percent": {"r²SCAN": 0.6, "PBEsol": 0.7, "RPBE": 0.6, "r²SCAN with spin–orbit coupling": 0.6}, "widths_nm": [2, 3, 4, 5, 7, 10, 15, 20, 30, 50], "mean_resistivity_uohm_cm": {"r²SCAN": {"bulk": 23.6, "film": [47.9, 40.0, 35.8, 33.3, 30.4, 28.2, 26.5, 25.8, 25.0, 24.4], "line": [73.9, 56.8, 48.1, 42.9, 37.0, 32.7, 29.4, 27.9, 26.4, 25.3]}, "PBEsol": {"bulk": 18.4, "film": [41.9, 34.3, 30.4, 28.0, 25.1, 23.0, 21.3, 20.5, 19.8, 19.2], "line": [67.8, 51.1, 42.6, 37.6, 31.8, 27.5, 24.2, 22.6, 21.1, 20.0]}, "RPBE": {"bulk": 30.1, "film": [55.2, 46.8, 42.5, 39.9, 36.9, 34.7, 33.0, 32.3, 31.5, 31.0], "line": [81.4, 63.7, 54.9, 49.6, 43.6, 39.2, 36.0, 34.4, 32.9, 31.8]}, "r²SCAN with spin–orbit coupling": {"bulk": 23.7, "film": [48.1, 40.1, 36.0, 33.4, 30.5, 28.3, 26.6, 25.9, 25.1, 24.5], "line": [74.2, 57.0, 48.3, 43.1, 37.2, 32.8, 29.6, 28.0, 26.5, 25.3]}}, "least_and_most_of_the_orientations_tried_in_r²SCAN_uohm_cm": {"film": {"5 nm": [30.6, 36.4], "10 nm": [27.0, 29.5], "20 nm": [25.2, 26.3]}, "line": {"5 nm": [38.1, 45.9], "10 nm": [30.6, 33.9], "20 nm": [27.0, 28.4]}}, "by_top_face_in_r²SCAN_uohm_cm": {"(001), with the current along [110]": {"film": {"5 nm": 30.6, "10 nm": 27.0, "20 nm": 25.2}, "line": {"5 nm": 43.4, "10 nm": 32.9, "20 nm": 28.0}}, "(001), with the current at right angles to [110]": {"film": {"5 nm": 30.6, "10 nm": 27.0, "20 nm": 25.2}, "line": {"5 nm": 43.4, "10 nm": 32.9, "20 nm": 27.9}}, "(110), with the current along [1-10]": {"film": {"5 nm": 36.4, "10 nm": 29.5, "20 nm": 26.3}, "line": {"5 nm": 43.4, "10 nm": 32.9, "20 nm": 27.9}}, "(110), with the current at right angles to [1-10]": {"film": {"5 nm": 31.3, "10 nm": 27.3, "20 nm": 25.4}, "line": {"5 nm": 38.1, "10 nm": 30.7, "20 nm": 27.0}}, "(111), with the current along [10-1]": {"film": {"5 nm": 34.7, "10 nm": 28.8, "20 nm": 26.0}, "line": {"5 nm": 43.7, "10 nm": 33.0, "20 nm": 28.0}}, "(111), with the current at right angles to [10-1]": {"film": {"5 nm": 34.7, "10 nm": 28.8, "20 nm": 26.0}, "line": {"5 nm": 43.8, "10 nm": 33.1, "20 nm": 28.1}}}, "mean_resistivity_of_a_10_nm_line": {"range_across_methods_as_percent_of_their_mean": 36.0, "over_copper's_in_the_same_functional": {"r²SCAN": 4.03, "PBEsol": 3.42, "RPBE": 4.52, "r²SCAN with spin–orbit coupling": 4.04}}, "mean_resistivity_of_a_5_nm_line": {"range_across_methods_as_percent_of_their_mean": 28.0, "over_copper's_in_the_same_functional": {"r²SCAN": 2.96, "PBEsol": 2.62, "RPBE": 3.21, "r²SCAN with spin–orbit coupling": 2.97}}, "run_times": ["r²SCAN relaxation of the crystal, with a search for lower electronic states, in the DFT code (2 atoms): 18 s on 32 vCPUs (Intel Xeon).", "PBEsol relaxation of the crystal, with a search for lower electronic states, in the DFT code (2 atoms): 22 s on 32 vCPUs (AMD EPYC 9755).", "RPBE relaxation of the crystal, with a search for lower electronic states, in the DFT code (2 atoms): 18 s on 32 vCPUs (AMD EPYC 9755).", "r²SCAN phonons and phonon-limited resistivity, in the DFT code (2 atoms): 159 s on 32 vCPUs (Intel Xeon).", "PBEsol phonons and phonon-limited resistivity, in the DFT code (2 atoms): 249 s on 32 vCPUs (Intel Xeon).", "RPBE phonons and phonon-limited resistivity, in the DFT code (2 atoms): 97 s on 32 vCPUs (AMD EPYC).", "r²SCAN with spin–orbit coupling phonons and phonon-limited resistivity, in the DFT code (2 atoms): 722 s on 32 vCPUs (Intel Xeon)."]}